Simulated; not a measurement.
{"formula": "Tl2TaCl4F2", "space_group": "C2/m", "property": "effective masses", "method": {"name": "r²SCAN+rVV10 without spin–orbit coupling or phonons, as the bare bands' conductivity masses, averaged over each edge's carriers at 300 K", "program": "The DFT code and BoltzTraP2 26.3.1"}, "notes": ["A carrier's mass is the harmonic mean over directions.", "The distance to the next band is the least at one k-point, among the states within 0.1 eV of the edge.", "Spin–orbit coupling on its heavy atoms can change the masses markedly.", "The moments are held in their order, which a real crystal may have lost at 300 K. Another order, even of nearly the same energy, can halve or double a heavy mass.", "Values are capped at 50 mₑ. A heavier mass is only rough, and the interpolation's noise can make it far too light.", "The remaining notes are on the crystal's structure and ground state.", "Without a U, the gap in r²SCAN+rVV10 of a compound with moments on an open d shell can be several times too narrow.", "With spin–orbit coupling a gap in r²SCAN+rVV10 is usually too narrow, so it needn't be nearer the real one than the gap without.", "The magnetic orders were compared without spin–orbit coupling, which is strong on Ta, and can change which is lowest.", "r²SCAN+rVV10 can choose the wrong magnetic order, or give one to a crystal that really has none."], "caution": "Some of these results are doubtful; see the notes after them.", "values": {"electron_mass_mₑ": 12, "electron_masses_by_direction_mₑ": {"along b": 8.6, "at 5° from a": 10, "at 5° from the normal to the ab plane": 24}, "electron_density_of_states_mass_mₑ": 11, "effective_density_of_conduction_states_at_300_K_per_cm3": 9.2e+20, "distance_to_the_next_conduction_band_of_its_spin_eV": 0.01, "hole_mass_mₑ": 4.5, "hole_masses_by_direction_mₑ": {"along b": 2.7, "along a": 3.6, "normal to the ab plane": "over 50"}, "hole_density_of_states_mass_mₑ": 5.0, "effective_density_of_valence_states_at_300_K_per_cm3": 2.8e+20, "distance_to_the_next_valence_band_of_its_spin_eV": 2.51}, "structure": {"cell": {"a": 8.517, "b": 10.04, "c": 6.577, "beta": 129.91}, "sites": [["Tl", "4g", 0, 0.2721, 0], ["Ta", "2c", 0, 0, 0.5], ["Cl", "4h", 0, 0.2437, 0.5], ["Cl", "4i", 0.2048, 0, 0.9813], ["F", "4i", 0.2477, 0, 0.5536]], "relaxed_in": "r²SCAN+rVV10", "starting_structure": "a calculated one, made by putting other elements into a structure from the Materials Project or the Crystallography Open Database and relaxing it with the learned potential PET-OMat"}, "ground_state": {"method": "r²SCAN+rVV10", "program": "dft", "energy_above_hull_meV_per_atom": 21, "magnetic_order": "antiferromagnetic"}, "notes_on_the_results": {"notes": ["Holes: 2.67 mₑ along b, 3.57 along a and 65 normal to the ab plane, with a harmonic mean of 4.48. Their density-of-states mass, with all bands and valleys, is 4.96 mₑ. At the edge's own wavevector, the next band of its spin lies 2.83 eV lower. Among the states within 0.1 eV of the edge, that vertical distance falls to about 2.51 eV.", "HSE06 puts a band edge in another valley, so the masses may differ from these.", "The magnetic cell is twice as large as the crystal's primitive cell. That folds the bands, so the next band can be the same one, brought from another wavevector.", "The remaining notes are on the crystal's structure and ground state.", "The crystal's strongest bonds, judged by their lengths, formed chains before its relaxation, and now form a three-dimensional network."], "on_the_method": {"known_error": "We have no test on magnets or on bands as narrow as its electrons' and holes', whose masses depend strongly on the functional, and whose real carriers often hop as small polarons."}}, "run_times": {"this_property": ["r²SCAN+rVV10 single point with band energies, 6 runs (18 atoms, 96 k-points, spin-polarised): from 28 s (bands at 39 k-points) to 2.5 min (bands at 320 k-points) on 16 vCPUs (Intel Xeon), summing to 8.0 min.", "BoltzTraP2, band interpolation and Boltzmann transport (18 atoms, 12 bands, 487 irreducible k-points): 16 s on 4 vCPUs (Intel Xeon).", "Together these used 2.1 vCPU-hours."]}}